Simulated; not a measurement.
{"series": "Loss of a proton from M(IV) with 1 × catecholate, at a net charge of +2", "what_changes": "the element M", "about": "These values are gathered from the members' own records, and the series may have further members that aren't given here. A pair of members is compared in the methods that have both. The methods disagree on it if two put it in opposite orders, each by more than any stated margin, and it's otherwise too close to tell if one is within that margin. Signs are counted likewise. A percentage is null where the mean size is within the margin. Agreement between methods doesn't show that they're right.", "quantities": [{"quantity": "pKa, with 12 outer waters", "methods_and_checks": ["Single points in def2-TZVPD and SMD water, with any CCSD(T) in a local approximation (DLPNO) and near its basis limit, on B3LYP-D4's structures and vibrations of the lowest forms that a learned potential proposed, at 25 °C. Any CCSD(T) has ωB97M-V's outer waters. All methods share their arrangements, which scatter by about 6 kJ/mol a solute, so small differences between members may be chance. Against 183 pKa values of complexes and oxoacids that were measured, or follow from measured constants, ωB97M-V's values with 12 outer waters were 1.6 powers of ten off on average (26% of their mean size), with a mean error of −0.3. The other methods' average misses were: PBE0-D3(BJ) 2.2, r²SCAN-D4 2.6, CCSD(T) 2.1 (on 81). Between like-charged cases that differ only in the ion or the ligand, the 1548 changes were off by 55% of their measured mean size, and 90% of the 1221 of a power of ten or more had the right sign. Within one oxidation state, the 563 changes were off by 80% of their measured mean size, and 85% of the 362 of a power of ten or more had the right sign. The check of ωB97M-V, whose marks were 2 powers of ten, 50% and 85%, was missed. "], "members": [{"member": "Ti", "note": "[Ti(C₆H₅O₂)(OH)(H₂O)₄]²⁺ ⇌ [Ti(C₆H₄O₂)(OH)(H₂O)₄]⁺ + H⁺.", "ωB97M-V": 0.5, "PBE0-D3(BJ)": 1.9, "r²SCAN-D4": -1.2}, {"member": "Hf", "note": "[Hf(C₆H₄O₂)(H₂O)₆]²⁺ ⇌ [Hf(C₆H₄O₂)(OH)(H₂O)₄]⁺ + H₂O + H⁺.", "ωB97M-V": 2.3, "PBE0-D3(BJ)": -0.2, "r²SCAN-D4": 0.5}], "agreement": {"margin": 0.5, "all methods": {"on_each_member's_sign": {"agree": 0, "disagree": 1, "too_close_to_tell": 1}, "on_each_pair's_order": {"agree": 0, "disagree": 1}}, "PBE0-D3(BJ) against ωB97M-V": {"on_each_member's_sign": {"agree": 0, "disagree": 0, "too_close_to_tell": 2}, "on_each_pair's_order": {"agree": 0, "disagree": 1}, "mean_difference": -0.55, "mean_absolute_difference_as_percent_of_the_mean_size": 139.3, "mean_absolute_difference_in_changes_between_members_as_percent_of_their_mean_size": 216.7}, "r²SCAN-D4 against ωB97M-V": {"on_each_member's_sign": {"agree": 0, "disagree": 0, "too_close_to_tell": 2}, "on_each_pair's_order": {"agree": 1, "disagree": 0}, "mean_difference": -1.75, "mean_absolute_difference_as_percent_of_the_mean_size": 125.0, "mean_absolute_difference_in_changes_between_members_as_percent_of_their_mean_size": 5.6}}}, {"quantity": "pKa, with no outer waters", "methods_and_checks": ["Single points in def2-TZVPD and SMD water, with any CCSD(T) in a local approximation (DLPNO) and near its basis limit, on B3LYP-D4's structures and vibrations of the lowest forms that a learned potential proposed, at 25 °C. Each species' form was chosen by ωB97M-V, allowing for outer waters, and so needn't be its lowest without them, or in another method. Against 184 pKa values of complexes and oxoacids that were measured, or follow from measured constants, ωB97M-V's values with no outer waters were 3.7 powers of ten off on average (61% of their mean size), with a mean error of −1.6. The other methods' average misses were: PBE0-D3(BJ) 3.7, r²SCAN-D4 3.6, LC-ωPBE-D3(BJ) 3.8, CCSD(T) 4.3 (on 98). Between like-charged cases that differ only in the ion or the ligand, the 1583 changes were off by 91% of their measured mean size, and 87% of the 1256 of a power of ten or more had the right sign. Within one oxidation state, the 564 changes were off by 118% of their measured mean size, and 85% of the 363 of a power of ten or more had the right sign. The check of ωB97M-V, whose marks were 2 powers of ten, 50% and 85%, was missed. "], "members": [{"member": "Ti", "note": "[Ti(C₆H₅O₂)(OH)(H₂O)₄]²⁺ ⇌ [Ti(C₆H₄O₂)(OH)(H₂O)₄]⁺ + H⁺.", "ωB97M-V": -5.2, "PBE0-D3(BJ)": -2.1, "r²SCAN-D4": -4.9, "LC-ωPBE-D3(BJ)": -1.7}, {"member": "Hf", "note": "[Hf(C₆H₄O₂)(H₂O)₆]²⁺ ⇌ [Hf(C₆H₄O₂)(OH)(H₂O)₄]⁺ + H₂O + H⁺.", "ωB97M-V": -4.3, "PBE0-D3(BJ)": -2.9, "r²SCAN-D4": -2.8, "LC-ωPBE-D3(BJ)": -2.6}], "agreement": {"margin": 0.5, "all methods": {"on_each_member's_sign": {"agree": 2, "disagree": 0}, "on_each_pair's_order": {"agree": 0, "disagree": 1}}, "PBE0-D3(BJ) against ωB97M-V": {"on_each_member's_sign": {"agree": 2, "disagree": 0}, "on_each_pair's_order": {"agree": 0, "disagree": 1}, "mean_difference": 2.25, "mean_absolute_difference_as_percent_of_the_mean_size": 47.4, "mean_absolute_difference_in_changes_between_members_as_percent_of_their_mean_size": 188.9}, "r²SCAN-D4 against ωB97M-V": {"on_each_member's_sign": {"agree": 2, "disagree": 0}, "on_each_pair's_order": {"agree": 1, "disagree": 0}, "mean_difference": 0.9, "mean_absolute_difference_as_percent_of_the_mean_size": 18.9, "mean_absolute_difference_in_changes_between_members_as_percent_of_their_mean_size": 133.3}, "LC-ωPBE-D3(BJ) against ωB97M-V": {"on_each_member's_sign": {"agree": 2, "disagree": 0}, "on_each_pair's_order": {"agree": 0, "disagree": 1}, "mean_difference": 2.6, "mean_absolute_difference_as_percent_of_the_mean_size": 54.7, "mean_absolute_difference_in_changes_between_members_as_percent_of_their_mean_size": 200.0}}}]}